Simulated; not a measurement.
{"formula": "Mn2B", "space_group": "Fddd", "property": "plasma frequency and Fermi velocity", "method": {"name": "r²SCAN", "program": "The DFT code and BoltzTraP2 26.3.1", "known_error": "In our tests on 28 metals, its plasma frequencies missed the measured ones by 13% in the median and were mostly too high, most of all in the magnets Fe and FeSn, at 1.7 and 2.6 times the measured."}, "notes": ["BoltzTraP2 interpolated the bands from 2185 irreducible k-points. The sums over the Fermi surface are at 300 K, without spin–orbit coupling. The plasma frequency is Drude's, unscreened. All electrons are taken to have one mean free path λ, which isn't calculated. Correlations that make electrons heavier are left out.", "These are the figures of the magnetic order that is given, and can change much with that order.", "The remaining notes are on the crystal's structure and ground state.", "r²SCAN can give a metal moments that are too large, or that the real one lacks, and can choose the wrong order."], "caution": "Some of these results are doubtful; see the notes after them.", "structure": {"origin_choice": 2, "cell": {"a": 4.151, "b": 7.273, "c": 14.563}, "sites": [["Mn", "16f", 0.125, 0.2936, 0.125], ["Mn", "16g", 0.125, 0.125, 0.5436], ["B", "16g", 0.125, 0.125, 0.0003]], "relaxed_in": "r²SCAN", "starting_structure": "a calculated one from the Open Quantum Materials Database"}, "values": {"plasma_frequency_eV": 1.42, "rms_fermi_velocity_1e5_m_per_s": 1.82, "resistivity_times_mean_free_path_1e-16_ohm_m2": 50.8, "lowest_plasma_frequency_eV": 0.84, "highest_plasma_frequency_eV": 1.78, "resistivity_times_mean_free_path_along_best_axis_1e-16_ohm_m2": 34.8, "resistivity_times_mean_free_path_along_worst_axis_1e-16_ohm_m2": 129}, "ground_state": {"method": "r²SCAN", "program": "dft", "energy_above_hull_meV_per_atom": 37, "magnetic_order": "antiferromagnetic"}, "notes_on_the_results": {"notes": ["The plasma frequency is 1.78 eV along b, 1.47 along a and 0.84 along c, with a root mean square of 1.42.", "The resistivity times λ is 34.8 × 10⁻¹⁶ Ω m² along b, 44.4 along a and 129 along c, with a harmonic mean of 50.8.", "In this method it has few carriers, whose number rests on a slight overlap of the bands, so these figures are only rough."]}, "run_times": {"this_property": ["r²SCAN single point with band energies, 11 runs (12 atoms, 768 k-points, spin-polarised): from 49 s (bands at 120 k-points) to 3.3 min (bands at 546 k-points) on 16 vCPUs, summing to 23 min.", "BoltzTraP2, band interpolation and Boltzmann transport, 4 runs (12 atoms, 12 bands): from 9 s (120 irreducible k-points) to 53 s (2,185 irreducible k-points) on 4 vCPUs (AMD EPYC), summing to 86 s.", "Together these used 6.3 vCPU-hours."]}}